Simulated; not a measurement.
{"formula": "ScZr5Ir6", "space_group": "C2/m", "property": "electric field gradients and quadrupole couplings", "method": {"name": "r²SCAN", "program": "dft", "known_error": "These runs use's own PAW data, which differ from the ground state's."}, "notes": ["The gradients are for atoms at rest. Vzz is the tensor's principal value of largest size. A coupling is the size of eQVzz/h, for the isotope's tabulated quadrupole moment Q (Stone, IAEA, INDC(NDS)-0833, 2021). A site's number counts its element's sites in the structure's order.", "Spin–orbit coupling is left out, which can move the gradients at and beside Ir. In our tests it moved some heavy elements' by next to nothing, and Bi's in Bi₂Se₃ by over half."], "caution": "Some of these results are doubtful; see the notes after them.", "structure": {"cell": {"a": 14.916, "b": 6.189, "c": 4.771, "beta": 106.57}, "sites": [["Sc", "2a", 0, 0, 0], ["Zr", "2b", 0, 0.5, 0], ["Zr", "4i", 0.1682, 0, 0.6403], ["Zr", "4i", 0.3291, 0, 0.3558], ["Ir", "4h", 0, 0.2514, 0.5], ["Ir", "8j", 0.1581, 0.2501, 0.1131]], "relaxed_in": "r²SCAN", "starting_structure": "a calculated one from the Alexandria database"}, "values": {"sites": {"Sc": {"Vzz_1e21_V_per_m2": -1.53, "asymmetry": 0.17, "isotope": "45Sc", "quadrupole_coupling_size_MHz": 8.14, "highest_NQR_line_MHz": 1.74}, "Zr1": {"Vzz_1e21_V_per_m2": -3.02, "asymmetry": 0.87, "isotope": "91Zr", "quadrupole_coupling_size_MHz": 12.8, "highest_NQR_line_MHz": 3.47}, "Zr2": {"Vzz_1e21_V_per_m2": -2.21, "asymmetry": 0.78, "isotope": "91Zr", "quadrupole_coupling_size_MHz": 9.42, "highest_NQR_line_MHz": 2.58}, "Zr3": {"Vzz_1e21_V_per_m2": -2.35, "asymmetry": 0.89, "isotope": "91Zr", "quadrupole_coupling_size_MHz": 9.99, "highest_NQR_line_MHz": 2.69}, "Ir1": {"Vzz_1e21_V_per_m2": 10.8, "asymmetry": 0.52, "Vzz_axis": "at 43° to its shortest bond (to Zr)", "isotope": "191Ir", "quadrupole_coupling_size_MHz": 213, "highest_NQR_line_MHz": 111}, "Ir2": {"Vzz_1e21_V_per_m2": 11.5, "asymmetry": 0.82, "Vzz_axis": "at 49° to its shortest bond (to Zr)", "isotope": "191Ir", "quadrupole_coupling_size_MHz": 227, "highest_NQR_line_MHz": 126}}}, "ground_state": {"method": "r²SCAN", "program": "dft", "energy_above_hull_meV_per_atom": 75, "magnetic_order": "none"}, "notes_on_the_results": {"notes": ["By Löwdin's projections in the DFT code, Ir1's d orbitals hold 8.03 electrons, and dxy + dx²−y² − (dxz + dyz)/2 − dz² is −0.06, with z along the axis of Vzz; Ir2's d orbitals hold 8.03 electrons, and dxy + dx²−y² − (dxz + dyz)/2 − dz² is −0.04, with z along the axis of Vzz. These counts move charge from anions to cations, so they compare only between sites with like neighbours, and to about 0.03 electron. A positive imbalance makes Vzz more positive, but uneven p orbitals, which aren't counted, often outweigh it.", "The gradient at Ir1 and Ir2 is less sure than the known error says.", "At Sc, Zr1, Zr2 and Zr3, a coarser mesh of k-points may change the gradient by up to a quarter, or by 0.04 × 10²¹ V/m² where it is small.", "Where the asymmetry is near 1, Vzz's sign and axis say little."]}, "run_times": {"this_property": ["r²SCAN single point with electric field gradients (12 atoms, 1,024 k-points): 72 s on 16 vCPUs (Intel Xeon).", "r²SCAN single point with electric field gradients on a coarser k-mesh as a check (12 atoms, 480 k-points): 96 s on 4 vCPUs (Intel Xeon).", "r²SCAN single point (12 atoms, 480 k-points): 24 s on 16 vCPUs (AMD EPYC).", "Together these used 32 vCPU-minutes."]}}